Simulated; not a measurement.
{"material": "amorphous Ta₅₁Si₁₉Al₁₅Ti₁₅ oxide", "nominal_atomic_percent": {"Al": 4.72, "O": 68.55, "Si": 5.97, "Ta": 16.04, "Ti": 4.72}, "how_its_cells_were_made": "The learned potential PET-MAD-S 1.6 cooled 6 melts of about 100 atoms (starting temperature 3900 to 4300 K) at 87 to 94 K/ps, with its pressure corrected to DFT's, to 45% of their starting temperature, and then to 300 K in a few ps. VASP, in r²SCAN+rVV10 without spin, then relaxed each glass's atoms and volume at 0 K. Springs kept the hot anions from pairing. So fast a quench leaves more disorder than a real glass has, and the composition may really crystallise or unmix.", "cell": "Number 6 of 6. One cell's values scatter about the glass's.", "atoms_in_the_cell": {"Al": 5, "O": 70, "Si": 6, "Ta": 17, "Ti": 4}, "structure": {"method": "A learned potential's quench, last relaxed in r²SCAN+rVV10 by our DFT code.", "cubic_cell_side_angstrom": 10.95, "positions_angstrom": {"Al": [[0.34, 2.06, 9.74], [8.05, 1.21, 10.76], [3.02, 0.49, 10.94], [5.15, 4.35, 4.74], [8.67, 7.14, 1.39]], "O": [[10.52, 9.86, 0.85], [10.79, 4.19, 5.98], [1.74, 10.09, 3.23], [10.93, 6.3, 9.09], [8.76, 5.67, 5.03], [6.05, 5.8, 5.4], [5.56, 8.92, 10.59], [4.47, 2.52, 8.66], [0.6, 8.22, 7.42], [8.3, 9.89, 6.78], [7.15, 10.94, 4.19], [3.5, 10.48, 9.44], [2.48, 7.87, 5.59], [5.89, 10.12, 1.94], [7.16, 2.55, 9.37], [1.28, 8.07, 1.65], [7.4, 4.31, 7.4], [6.34, 0.66, 6.39], [3.64, 8.22, 2.72], [2.64, 10.2, 7.02], [8.63, 8.66, 2.19], [9.17, 8.74, 9.46], [10.92, 10.55, 8.14], [10.74, 2.73, 8.08], [7.72, 6.85, 10.91], [6.98, 6.57, 8.7], [2.42, 5.42, 8.04], [9.93, 10.6, 3.37], [2.01, 2.83, 6.71], [1.07, 8.57, 10.04], [9.14, 7.24, 7.48], [0.3, 9.53, 5.34], [10.14, 7.16, 0.4], [2.06, 3.16, 9.47], [5.16, 4.85, 9.12], [2.64, 1.79, 1.15], [7.37, 8.13, 4.97], [1.42, 0.61, 9.95], [6.08, 3.03, 5.35], [6.29, 4.72, 3.29], [5.54, 9.56, 7.68], [7.59, 2.31, 3.33], [1.85, 3.94, 2.16], [3.74, 3.86, 3.88], [4.84, 6.73, 0.49], [9.08, 3.55, 1.49], [4.91, 1.51, 2.87], [4.14, 3.73, 0.42], [8.35, 0.28, 1.35], [4.43, 4.4, 6.56], [6.78, 2.1, 0.91], [8.63, 2.28, 6.58], [3.14, 9.94, 0.99], [8.29, 5.82, 2.45], [0.06, 1.43, 5.69], [6.57, 4.42, 0.34], [2.87, 8.17, 8.48], [4.88, 9.26, 5.24], [10.67, 4.79, 3.48], [9.46, 1.82, 9.89], [8.99, 4.72, 9.31], [4.81, 7.07, 7.19], [7.18, 0.04, 9.75], [0.4, 3.17, 0.26], [2.12, 5.77, 10.69], [0.17, 6.78, 5.18], [0.02, 1.83, 2.99], [4.84, 1.04, 10.66], [6.27, 7.47, 2.66], [2.25, 1.39, 4.18]], "Si": [[0.9, 8.08, 5.8], [0.23, 8.42, 0.47], [2.4, 9.11, 2.17], [10.35, 5.38, 4.95], [0.38, 2.77, 6.54], [9.33, 10.08, 1.95]], "Ta": [[7.35, 1.8, 5.28], [8.67, 3.14, 8.37], [9.05, 6.7, 9.29], [3.2, 3.71, 7.83], [3.84, 8.6, 6.73], [0.55, 0.22, 4.25], [5.49, 10.32, 9.45], [7.29, 6.44, 4.06], [2.27, 3.99, 0.26], [1.75, 9.93, 8.65], [9.69, 9.12, 7.73], [6.63, 9.79, 5.72], [5.96, 5.53, 7.42], [10.83, 3.42, 2.18], [3.21, 2.34, 2.95], [5.13, 8.38, 1.57], [5.46, 2.85, 10.29]], "Ti": [[7.37, 3.82, 2.03], [1.7, 6.72, 9.11], [6.54, 0.76, 2.43], [6.09, 6.0, 10.44]]}}, "density": {"method": "The volume that VASP's r²SCAN+rVV10 gave after the learned potential's quench.", "known_error": "It was 4% from the measured density (root mean square) in 45 oxide glasses and dense films.", "g_per_cm3": 5.93}, "thermal_conductivity": {"method": "Calculated by the harmonic theory of Allen and Feldman, in r²SCAN+rVV10 without spin, by our plane-wave PAW DFT code. That relaxed the cell's atoms again at its volume, to 0.003 eV/Å, and found its force constants by perturbation theory, at 500 eV and Γ. They were interpolated to 4×4×4 wavevectors, with the long-ranged forces of the Born charges. A mode's diffusivity sums its couplings to the others by the heat flux, and we gave that sum's delta function a Gaussian's standard deviation of 1.2 meV, which is four spacings of the lower half of the modes. The modes have Bose–Einstein statistics, and the structure is frozen at every temperature. Anharmonicity, the long free paths of sound waves, any electrons' heat and a film's interfaces are left out.", "known_error": "It usually reads low, and it failed its check on films. For about 55 bulk oxide glasses at room temperature, it gave a median 0.8 of the measured value, and 0.65 to 1.1 for eight in ten. About a quarter of those were measured as diffusivities, which we multiplied by our own heat capacities. For 19 oxide and nitride films the median was 0.8 too, but that range was 0.5 to 1.6, and it predicted the changes between one laboratory's films no better than assuming none. In–Zn and In–Ga–Zn oxides read 0.45 to 0.75, and no oxide of Hf or Zr could be checked. Other temperatures are nearly unchecked, and the cold values can be much lower still, as Si₃N₄'s was at 100 K.", "at_300_k_w_per_m_k": 0.757, "along_x_y_and_z_at_300_k_w_per_m_k": [0.787, 0.779, 0.703], "by_temperature_w_per_m_k": {"100 K": 0.358, "150 K": 0.503, "200 K": 0.612, "250 K": 0.695, "300 K": 0.757, "400 K": 0.84, "500 K": 0.889, "600 K": 0.921}}, "dielectric_response": {"method": "Perturbation theory in r²SCAN+rVV10 by our DFT code, on a shifted 2×2×2 mesh, with the ions' part from the harmonic modes at Γ. One soft mode can dominate that part in a cell.", "known_error": "These weren't themselves checked against measurements. In 356 oxide cells both constants were a median 2% above those of a method in VASP, whose static constant erred by about 25% against measured oxides. That one was 1.6 to 1.8 times too high for five of nine films with much La or Zr, and only 0.4 to 0.6 of the four highest measured constants, those of Nb₂O₅, SrTa₂O₆, LaLuO₃ and a bismuth borate.", "electronic_dielectric_constant": 3.91, "static_dielectric_constant": 15.2, "mean_born_charges_e": {"Al": 3.15, "O": -2.26, "Si": 3.78, "Ta": 5.89, "Ti": 4.96}}, "run_times": ["r²SCAN+rVV10 relaxation, perturbation theory with a field and Allen–Feldman sums in our DFT code (102 atoms): 600 s on 16 vCPUs (AMD EPYC)."]}